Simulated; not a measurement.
{"formula": "HfTi2O6", "space_group": "C2/m", "property": "dielectric response", "method": {"name": "r²SCAN perturbation theory, at 0 K", "program": "dft", "known_error": "In our tests against measurements, in r²SCAN, electronic permittivities over 5, in transition metals' compounds, were typically 16% too high (12 crystals)."}, "notes": ["The indices and the reflectance, at normal incidence, hold well below the gap and above the vibrations, and the polarisability is by Clausius and Mossotti's relation. A single permittivity is a mean over directions, and the single index and the reflectance follow from the mean electronic permittivity. The principal indices are listed lowest first, and the birefringence is their spread.", "Tensors have x along a and y in the plane of a and b, and a Born tensor is that of the atom at its site's listed position, with a row for each direction of the field. An element's sites are numbered in the structure's order.", "The listed frequencies are harmonic, at Γ and transverse, with each degenerate set given once, and a negative one is imaginary. Stability away from Γ wasn't calculated.", "The values leave out spin–orbit coupling.", "The remaining notes are on the crystal's structure and ground state.", "In a wide-gap oxide of Ti, V, Nb, Ta, Mo or W, the gap in r²SCAN is typically 0 to 15% below the measured edge of absorption, by our tests."], "caution": "Some of these results are doubtful; see the notes after them.", "values": {"static_permittivity": null, "electronic_permittivity": 5.36, "ionic_permittivity": null, "refractive_index": 2.31, "principal_refractive_indices": [2.222, 2.346, 2.373], "birefringence": 0.151, "reflectance_below_the_gap": 0.157, "electronic_polarisability_Å3_per_formula_unit": 14.6, "static_permittivity_tensor": null, "electronic_permittivity_tensor": [[5.37, 0, 0.24], [0, 5.63, 0], [0.24, 0, 5.06]], "born_charges_e": [{"site": "Hf", "mean": 6.05, "tensor": [[5.5, 0, -1.06], [0, 6.14, 0], [0.13, 0, 6.52]]}, {"site": "Ti", "mean": 5.57, "tensor": [[5.8, 0, 0.85], [0, 6.25, 0], [0.34, 0, 4.66]]}, {"site": "O1", "mean": -2.88, "tensor": [[-4.26, 0, 0.74], [0, -1.09, 0], [0.66, 0, -3.29]]}, {"site": "O2", "mean": -2.93, "tensor": [[-2.0, 0, 0.2], [0, -5.14, 0], [0.39, 0, -1.66]]}, {"site": "O3", "mean": -2.78, "tensor": [[-2.29, 0, -1.25], [0, -3.09, 0], [-1.45, 0, -2.97]]}], "infrared_active_frequencies_cm-1": [-100, 76, 210, 239, 267, 319, 336, 387, 417, 567, 583, 657], "permittivity_that_each_adds": null, "other_optical_frequencies_cm-1": [178, 194, 239, 240, 331, 376, 426, 497, 505, 671, 711, 809], "highest_polar_longitudinal_frequency_cm-1": 875}, "structure": {"cell": {"a": 9.82, "b": 3.623, "c": 6.628, "beta": 118.74}, "sites": [["Hf", "2a", 0, 0, 0], ["Ti", "4i", 0.1775, 0, 0.6224], ["O", "4i", 0.0216, 0, 0.704], ["O", "4i", 0.2775, 0, 0.3984], ["O", "4i", 0.3585, 0, 0.9076]], "relaxed_in": "r²SCAN", "starting_structure": "a calculated one from the Alexandria database"}, "ground_state": {"method": "r²SCAN", "program": "dft", "energy_above_hull_meV_per_atom": 62, "magnetic_order": "none"}, "notes_on_the_results": {"notes": ["The static permittivity is too unsure to count as a result. A vibration at Γ is imaginary, at 100i cm⁻¹, so in r²SCAN the crystal would distort, unless zero-point motion or heat holds it. The ions' response holds only at a minimum. Moving the atoms along the vibration at 100i cm⁻¹ would lower the space group to Cm. From the electrons and the real vibrations alone, the static permittivity would be 46.4 along b, and from 17.6 to 26.9 in the plane of a and c, with a mean of 30.3. That leaves out a polar vibration that came out imaginary or at zero, so a real crystal's value may be far higher for a field along that vibration's dipole.", "The lowest optical vibration's kinetic energy is 51% O and 42% Hf, and the highest one's 96% O.", "By site, the lowest vibration's kinetic energy is 42% Hf, 34% O2 and 10% O1.", "The structure's symmetry forbids piezoelectricity."]}, "run_times": {"this_property": ["r²SCAN DFPT Γ-point phonons, permittivity and Born charges with their ground state (9 atoms, 108 k-points, further k-points of its own for the field's response): 47 s on 4 vCPUs (Intel Xeon 6975P-C)."]}}